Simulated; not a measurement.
{"formula": "BaPbBe2F8", "space_group": "C2/m", "property": "refractive index and optical absorption", "method": {"name": "r²SCAN with spin–orbit coupling, by independent particles, with the shift that would give HSE06's gap without the coupling, and without excitons, local fields or phonons", "program": "dft", "known_error": "In our tests it missed 15 measured gaps of compounds of Tl, Pb or Bi by 0.4 eV on average, mostly too low, and eight refractive indices were 4% too high."}, "notes": ["Each transition is smeared by 0.1 eV, which limits how well an onset is placed.", "In our tests on five halides of Tl or Pb, HSE06's gap with the coupling was 0.4 to 1.0 eV narrower than the measured one.", "The remaining notes are on the crystal's structure and ground state.", "Without spin–orbit coupling, the gap in r²SCAN of a halide of Tl or Pb is typically about 10% too narrow.", "With spin–orbit coupling a gap in r²SCAN is usually too narrow, so it needn't be nearer the real one than the gap without."], "structure": {"cell": {"a": 7.753, "b": 5.324, "c": 8.622, "beta": 91.98}, "sites": [["Ba", "2a", 0, 0, 0], ["Pb", "2c", 0, 0, 0.5], ["Be", "4i", 0.4152, 0, 0.7416], ["F", "4i", 0.3095, 0, 0.5862], ["F", "4i", 0.3239, 0, 0.9007], ["F", "8j", 0.0281, 0.2605, 0.7418]], "relaxed_in": "r²SCAN", "starting_structure": "a calculated one from the Alexandria database"}, "values": {"refractive_index_at_long_wavelengths": 1.53, "electronic_permittivity": 2.33, "refractive_index_at_589_nm": 1.54, "refractive_index_at_589_nm_by_polarisation": {"at 5° from a": 1.53, "along b": 1.54, "nearly perpendicular to the ab plane": 1.56}, "birefringence_at_long_wavelengths": 0.029, "birefringence_at_589_nm": 0.029, "abbe_number": 54, "onset_of_direct_absorption_at_1_per_μm_eV": 6.44, "onset_above_band_gap_eV": 0.0, "onset_of_direct_absorption_at_10_per_μm_eV": 6.44, "direct_absorption_at_589_nm_per_μm": 0, "efficiency_of_an_ideal_solar_cell_0.5_μm_thick_by_direct_absorption_percent": 0.0}, "ground_state": {"method": "r²SCAN", "program": "dft", "energy_above_hull_meV_per_atom": 59, "magnetic_order": "none"}, "notes_on_the_results": {"notes": ["Every transition is moved up by 0.97 eV, which without the coupling would make the least direct gap 7.07 eV, as in HSE06. The coupling narrows r²SCAN's least direct gap by 0.63 eV, to 5.47 eV, which the shift makes 6.44 eV. It narrows r²SCAN's band gap by 0.63 eV, and the same change turns the 7.07 eV in HSE06 into 6.44 eV.", "All polarisations reach 1 per μm together, at 6.44 eV.", "Up to 13 eV, the mean ε₂, smoothed by 0.1 eV, has 5 peaks, of which the lowest in energy and the most prominent are 2.9 at 6.6 eV, 2.6 at 8.2 eV, 3.1 at 9.9 eV and 1.5 at 11.2 eV.", "Without the coupling, by the same functional and shift, absorption would reach 1 per μm at 7.07 eV, which is at its band gap of 7.07 eV; the spread between polarisations would be 0.12 eV; the index at 589 nm would be 1.53; the Abbe number would be 61.3; a film's efficiency would be 0.0%."]}, "run_times": {"this_property": ["r²SCAN single point, 2 runs (12 atoms): 10 s (50 k-points) and 25 s (256 k-points) on 4 vCPUs (Intel Xeon).", "HSE06 single point (12 atoms, 32 k-points): 7 s on 16 vCPUs (Intel Xeon).", "r²SCAN+SOC single point with band energies (12 atoms, 50 k-points, with a search for the band edges over many further k-points): 13 s on 16 vCPUs (Intel Xeon).", "r²SCAN+SOC single point with independent-particle optics (12 atoms, 108 k-points, 2,916-point k-mesh for the optics, 176 bands): 10 min on 16 vCPUs (Intel Xeon).", "r²SCAN single point with independent-particle optics (12 atoms, 108 k-points, 2,916-point k-mesh for the optics, 88 bands): 74 s on 16 vCPUs (Intel Xeon).", "r²SCAN single point with independent-particle optics (12 atoms, 96 k-points, 24-point k-mesh for the optics, 88 bands, k·p interpolation between the k-points): 58 s on 4 vCPUs (Intel Xeon).", "Together these used 3.3 vCPU-hours."]}}